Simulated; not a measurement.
{"formula": "TlBr", "space_group": "Pm-3m", "property": "the electronic and static permittivities, Born charges and optical vibrations at Γ", "method": {"name": "a repeat of the dielectric response, starting from the crystal as relaxed in r²SCAN+rVV10", "program": "VASP 6.6.1", "run_in": "r²SCAN+rVV10", "the_first_calculation_was_run_in": "r²SCAN+rVV10", "as_run": ["VASP calculated the response to a field from finite fields, and the vibrations at Γ from displacements in r²SCAN+rVV10, for the crystal as our DFT code relaxed it."], "by_quantity": ["birefringence: r²SCAN+rVV10, of the electrons alone, at long wavelengths; in size", "refractive index: r²SCAN+rVV10, of the electrons alone, at long wavelengths"], "the_first_calculation_in_general": "Perturbation theory gives the electronic permittivity and, except in most magnets, the Born charges. Where it can't take the ground state's functional, another stands in. Harmonic vibrations give the ions' part. Against measurements, r²SCAN's electronic permittivity was typically 5% off (HSE06's 2%), at worst 31% high or 66% low, and the top frequency 3%. Across 120 crystals, r²SCAN's static permittivity was typically 4% off below 20, and 21% above. Our DFT code gives the electrons' response and force constants. A repeat uses VASP. Our own scripts take slopes where runs give only forces or Berry phases, impose symmetry and sum rules, find the modes, and apply Gonze and Lee's formulas.", "caveats": ["VASP's response to a field is on a fixed k-mesh, and unlike our DFT code's has no test of its own error."]}, "notes": ["VASP calculated the response to a field from finite fields, and the vibrations at Γ from displacements in r²SCAN+rVV10, for the crystal as our DFT code relaxed it.", "VASP's response to a field is on a fixed k-mesh, and unlike our DFT code's has no test of its own error. We set its finite fields up to 2.5 times as strong as those from which VASP warns of tunnelling."], "values": {"electronic_permittivity": 5.73, "static_permittivity": 36.5, "refractive_index": 2.393, "birefringence": 0, "lowest_optical_vibration_at_Γ_in_cm⁻¹": 45, "highest_vibration_at_Γ_without_the_longitudinal_shift_in_cm⁻¹": 45, "highest_vibration_at_Γ_with_the_longitudinal_shift_in_cm⁻¹": 114}, "structure": {"cell": {"a": 3.946}, "sites": [["Tl", "1a", 0, 0, 0], ["Br", "1b", 0.5, 0.5, 0.5]], "relaxed_in": "r²SCAN+rVV10", "starting_structure": "a measured one from the Crystallography Open Database"}, "notes_on_the_results": {"notes": ["Electronic permittivity ε∞, with the ions held: 5.73. Well below the gap and above the vibrations, the mean gives a refractive index of 2.393.", "Born charges in e, as means over directions: Tl +2.13, Br −2.13.", "Static permittivity, with the ions free and the cell held: 36.5. The ions' part comes from the vibration at 45 cm⁻¹, whose kinetic energy is 72% Br and 28% Tl.", "Optical vibrations at Γ, without the longitudinal shift, in cm⁻¹: 45* (×3). Those marked * are infrared-active. With the field that a long polar wave brings, the highest frequency in any direction is 114 cm⁻¹."]}, "run_times": {"this_calculation": ["VASP, r²SCAN+rVV10 finite-field permittivity and Born charges with their ground state (2 atoms, 7×7×7 k-mesh): 19 min on 16 vCPUs (Intel Xeon).", "VASP, r²SCAN+rVV10 forces in one displaced cell for Γ phonons, 2 runs (2 atoms, 256 k-points): 31 to 42 s each on 16 vCPUs (AMD EPYC).", "Together these used 5.3 vCPU-hours."]}}